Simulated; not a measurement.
{"material": "amorphous Hf₅₃La₄₇ oxynitride with 49% N", "family": "amorphous high-κ oxides", "design": {"base": "Hf", "second": "La", "second_percent": 47, "third": null, "third_percent": 0, "fourth": null, "fourth_percent": 0, "nitrogen": 49}, "nominal_atomic_percent": {"Hf": 21.92, "La": 19.44, "N": 28.73, "O": 29.91}, "method": "One cell of this glass, which learned potentials quenched from the melt and DFT then relaxed. One cell's values scatter about the glass's. Springs kept the hot anions from pairing. So fast a quench leaves more disorder than a real glass has, and the composition may really crystallise or unmix. VASP then calculated the cells in r²SCAN+rVV10 at one k-point, without spin. A cell counts as relaxed if no force is over 0.15 eV/Å. A learned potential proposes how the ions follow a strain or a field, and directions in which it slides are pinned. That can leave one cell's modulus a fifth too high. The moduli are Voigt's averages, an upper bound. Neighbours are counted within 1.32 times the cation's usual distance to its three nearest anions, and their means are over the cations. The mean bond length averages each kind of bond's median. The formation energy is from the elements' crystals and molecules, whose runs had their own cutoff and k-meshes, with no correction. The electrons' responses are plain r²SCAN's. The spectrum is of independent electrons on a finer mesh, with the empty bands raised by HSE06's shift. Tauc's line is fitted where α is 30,000 to 200,000 per cm, and no gap is given where it ends well below the cells' lowest transitions. The index is at 633 nm, from ε∞ in a finite field, with that spectrum's dispersion.", "check_against_measurements": {"summary": "Against measurements on dense films and bulk glasses of oxides and oxynitrides, this method's mean error, and its root-mean-square error in a change, were: density 1% low and 5% (45 cases); Young's modulus 18% low and 21% (29 cases); index 1% high and 3% (34 cases); dielectric constant κ 3% low and 37% (76 cases); Tauc gap 13% low and 23% (31 cases, and 1 with no value). Over amorphous materials of all sorts, they were 1% high and 2% for 50 bond lengths, and 1% high and 13% for 53 coordination numbers. No formation energy or thermal conductivity was compared.", "properties": {"density": {"bar": "met", "least_change_taken_as_resolved": "12%"}, "Young's modulus": {"bar": "missed, with an error in a change of 21% (23% among films), against a bar of 11% and 64% for predicting no change", "least_change_taken_as_resolved": "26%"}, "refractive index": {"bar": "missed, with an error in a change of 4.1% among films, against a bar of 3.5% and 19% for predicting no change", "least_change_taken_as_resolved": "7%"}, "dielectric constant κ": {"bar": "missed, with an error in a change of 37% (45% among films), against a bar of 15% and 90% for predicting no change", "least_change_taken_as_resolved": "57%"}, "Tauc gap": {"bar": "missed, with an error in a change of 23%, against a bar of 9% and 39% for predicting no change", "least_change_taken_as_resolved": "26%"}, "mean bond length": {"bar": "missed, with an error in a change of 2.7% among films, against a bar of 2% and 22% for predicting no change", "least_change_taken_as_resolved": "4%"}, "mean coordination number": {"bar": "missed, with an error in a change of 13% (15% among films), against a bar of 10% and 69% for predicting no change", "least_change_taken_as_resolved": "17%"}}}, "known_limit": "In the comparison with measurements, five of nine films with much La or Zr had a calculated κ of 1.6 to 1.8 times the measured one, though two of LaLuO₃ had a third too little. So a rise in κ that comes from adding either may not be real.", "atoms_in_the_cell": {"Hf": 21, "La": 20, "N": 28, "O": 30}, "density_g_per_cm3": 7.732, "youngs_modulus_gpa": 109.28, "mean_coordination": 5.707, "mean_bond_length_angstrom": 2.319, "formation_energy_ev_per_atom": -2.709, "bulk_modulus_gpa": 102.437, "shear_modulus_gpa": 41.325, "failures": [], "structure_from_the_learned_potential": {"cubic_cell_side_angstrom": 11.671, "positions_angstrom": {"Hf": [[1.637, 11.159, 7.812], [0.952, 4.124, 2.41], [3.828, 5.908, 2.147], [6.893, 1.52, 8.71], [2.32, 6.414, 9.017], [10.148, 1.083, 8.534], [6.597, 7.353, 1.386], [0.888, 7.146, 1.692], [8.194, 4.258, 8.515], [4.567, 1.791, 6.663], [9.944, 10.906, 5.944], [3.058, 10.808, 4.646], [5.254, 6.606, 10.44], [8.68, 1.059, 11.207], [3.895, 8.507, 7.461], [3.497, 9.113, 2.025], [5.1, 4.116, 8.55], [0.556, 10.037, 2.911], [1.774, 3.016, 8.275], [10.979, 4.684, 7.437], [2.573, 8.924, 10.955]], "La": [[3.689, 3.226, 11.39], [7.135, 3.893, 1.236], [8.225, 2.277, 5.616], [5.988, 11.469, 1.24], [1.031, 0.432, 0.12], [11.175, 3.876, 10.875], [7.277, 10.035, 8.064], [4.159, 2.489, 3.274], [9.345, 9.729, 1.51], [8.934, 7.185, 6.633], [9.751, 5.748, 3.126], [8.76, 6.955, 10.52], [0.993, 7.954, 5.334], [0.589, 1.914, 5.254], [11.077, 9.487, 9.579], [6.447, 8.888, 4.445], [6.483, 4.794, 5.05], [2.726, 5.067, 5.374], [10.029, 1.719, 2.477], [4.177, 0.076, 9.898]], "N": [[8.586, 2.42, 9.49], [11.26, 11.176, 7.551], [5.402, 5.667, 0.719], [11.357, 2.626, 8.083], [3.763, 5.177, 9.785], [3.926, 8.077, 9.471], [1.919, 10.595, 9.745], [11.115, 8.233, 2.711], [2.884, 7.41, 0.876], [3.758, 3.668, 7.065], [5.093, 2.36, 9.586], [9.02, 4.489, 6.606], [8.449, 0.401, 7.421], [10.362, 0.203, 10.423], [4.612, 4.861, 3.803], [10.01, 0.922, 4.852], [6.62, 3.105, 7.41], [8.244, 0.245, 1.362], [9.872, 5.245, 9.209], [6.692, 7.94, 11.191], [2.709, 6.955, 7.049], [11.514, 5.453, 1.147], [2.299, 9.11, 3.705], [2.627, 1.206, 7.703], [1.708, 6.078, 3.262], [2.72, 9.938, 6.529], [1.593, 9.785, 1.074], [6.668, 5.551, 9.236]], "O": [[0.365, 2.502, 1.224], [3.626, 1.026, 5.096], [5.605, 2.194, 1.405], [1.139, 7.75, 10.041], [1.455, 0.045, 3.917], [3.34, 0.942, 0.127], [11.064, 6.529, 6.362], [6.91, 0.145, 10.374], [7.694, 6.855, 4.613], [7.99, 3.936, 3.408], [4.272, 9.939, 0.239], [5.763, 8.601, 6.749], [9.036, 8.543, 8.581], [5.85, 2.338, 4.993], [9.182, 2.849, 0.49], [5.516, 0.19, 7.71], [7.219, 9.144, 2.304], [4.636, 10.573, 3.268], [1.622, 2.692, 10.26], [0.948, 4.979, 8.844], [4.946, 7.701, 2.734], [0.984, 3.96, 6.384], [11.074, 11.384, 1.909], [8.345, 9.538, 5.898], [8.257, 6.203, 1.364], [10.024, 8.678, 11.331], [10.983, 3.724, 3.592], [2.012, 3.145, 3.95], [11.289, 9.778, 4.976], [2.907, 4.137, 1.623]]}}, "structure_relaxed_by_dft": {"cubic_cell_side_angstrom": 11.669, "positions_angstrom": {"Hf": [[1.645, 11.166, 7.822], [0.945, 4.128, 2.42], [3.814, 5.922, 2.105], [6.925, 1.489, 8.669], [2.322, 6.403, 9.025], [10.171, 1.068, 8.537], [6.571, 7.386, 1.356], [0.84, 7.154, 1.661], [8.199, 4.241, 8.505], [4.575, 1.768, 6.667], [9.918, 10.903, 5.954], [3.058, 10.804, 4.678], [5.294, 6.603, 10.386], [8.653, 1.058, 11.2], [3.887, 8.505, 7.457], [3.481, 9.134, 2.036], [5.095, 4.111, 8.522], [0.543, 10.051, 2.951], [1.791, 3.028, 8.262], [10.993, 4.72, 7.443], [2.596, 8.923, 10.953]], "La": [[3.703, 3.225, 11.39], [7.123, 3.912, 1.286], [8.259, 2.329, 5.569], [5.961, 11.478, 1.283], [1.058, 0.427, 0.133], [11.17, 3.841, 10.884], [7.263, 10.002, 8.05], [4.157, 2.498, 3.296], [9.348, 9.722, 1.486], [8.894, 7.172, 6.635], [9.729, 5.75, 3.172], [8.8, 6.922, 10.548], [0.968, 7.921, 5.287], [0.567, 1.945, 5.267], [11.073, 9.477, 9.58], [6.445, 8.885, 4.428], [6.426, 4.796, 5.09], [2.725, 5.084, 5.348], [10.023, 1.71, 2.458], [4.211, 0.066, 9.893]], "N": [[8.612, 2.392, 9.483], [11.257, 11.163, 7.561], [5.395, 5.674, 0.691], [11.38, 2.613, 8.021], [3.783, 5.162, 9.771], [3.937, 8.067, 9.463], [1.923, 10.6, 9.756], [11.102, 8.236, 2.745], [2.853, 7.408, 0.859], [3.789, 3.669, 7.005], [5.061, 2.34, 9.521], [9.031, 4.518, 6.611], [8.464, 0.372, 7.437], [10.352, 0.189, 10.449], [4.621, 4.87, 3.777], [9.984, 0.912, 4.848], [6.647, 3.086, 7.411], [8.232, 0.261, 1.373], [9.881, 5.212, 9.219], [6.717, 7.931, 11.146], [2.697, 6.95, 7.053], [11.48, 5.441, 1.14], [2.309, 9.132, 3.723], [2.649, 1.212, 7.7], [1.684, 6.078, 3.224], [2.717, 9.943, 6.552], [1.612, 9.803, 1.098], [6.686, 5.565, 9.164]], "O": [[0.361, 2.499, 1.244], [3.639, 1.023, 5.092], [5.591, 2.224, 1.413], [1.155, 7.76, 10.036], [1.421, 0.039, 4.007], [3.38, 0.926, 0.133], [11.037, 6.558, 6.389], [6.901, 0.156, 10.369], [7.684, 6.852, 4.603], [7.998, 3.938, 3.442], [4.301, 9.924, 0.252], [5.743, 8.558, 6.717], [9.03, 8.517, 8.593], [5.862, 2.352, 4.986], [9.15, 2.863, 0.488], [5.546, 0.156, 7.681], [7.204, 9.171, 2.277], [4.646, 10.572, 3.285], [1.62, 2.687, 10.252], [0.947, 4.98, 8.864], [4.924, 7.696, 2.71], [1.011, 4.009, 6.407], [11.069, 11.377, 1.928], [8.307, 9.553, 5.88], [8.233, 6.255, 1.391], [10.078, 8.63, 11.348], [10.984, 3.72, 3.622], [1.999, 3.159, 3.962], [11.272, 9.763, 4.996], [2.899, 4.125, 1.627]]}}, "run_times": ["melt and quench on the learned potential PET-MAD-S 1.6 (with VASP's single points, to correct its pressure), 6 runs (99 to 104 atoms): 10,231 to 11,670 s each on 4 vCPUs (AMD EPYC).", "r²SCAN+rVV10 relaxation in VASP, 6 runs (99 to 104 atoms): 629 to 3,431 s each on 16 vCPUs (AMD EPYC).", "r²SCAN response to a field in VASP, 4 runs (99 to 104 atoms): 4,752 to 6,548 s each on 16 vCPUs (AMD EPYC).", "r²SCAN+rVV10 force constants in VASP, 4 runs (99 to 104 atoms): 1,161 to 1,715 s each on 16 vCPUs (AMD EPYC).", "r²SCAN+rVV10 elastic constants in VASP, 6 runs (99 to 104 atoms): 2,060 to 5,788 s each on 16 vCPUs (AMD EPYC, Intel Xeon).", "HSE06 levels in VASP, 4 runs (99 to 104 atoms): 375 to 658 s each on 16 vCPUs (AMD EPYC, Intel Xeon).", "r²SCAN optical spectrum in VASP, 4 runs (99 to 104 atoms): 1,284 to 1,600 s each on 16 vCPUs (AMD EPYC)."]}